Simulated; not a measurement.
{"formula": "C6H12CaCoO12", "space_group": "C2/c", "property": "electric field gradients and quadrupole couplings", "method": {"name": "r²SCAN+U+rVV10 (U = 2.3 eV on Co)", "program": "dft", "known_error": "In our tests on 74 crystals, none a known magnet or with a U, 83 quadrupole couplings lay typically 10% from the measured ones, but small ones can be far off, and in four salts with nearly degenerate d orbitals Fe's Mössbauer splittings were mostly 1.6 to 3 times too large."}, "notes": ["The gradients are for atoms at rest. Vzz is the tensor's principal value of largest size. A coupling is the size of eQVzz/h, for the isotope's tabulated quadrupole moment Q (Stone, IAEA, INDC(NDS)-0833, 2021). A site's number counts its element's sites in the structure's order.", "The gradients are those of the magnetic state, whose order, uneven filling of the orbitals or slight distortion can give a site a gradient or an asymmetry that the structure's symmetry forbids. Where it makes a site's atoms differ, the largest is given. An NQR line leaves out the hyperfine field of that order, which would split it.", "Our tests had no ²H. Where water or a CH₃, NH₃ or NH₄ group turns, a measured coupling is an average, and can be far smaller.", "The remaining notes are on the crystal's structure and ground state.", "In our tests on oxides, the gap in r²SCAN with a U missed measured ones by 0.5 eV on average, and was about as often too wide as too narrow.", "r²SCAN+U+rVV10 can choose the wrong magnetic order, or give one to a crystal that really has none."], "caution": "Some of these results are doubtful; see the notes after them.", "values": {"sites": {"Ca": {"Vzz_1e21_V_per_m2": -1.73, "asymmetry": 0.36, "isotope": "43Ca", "quadrupole_coupling_size_MHz": 1.71, "highest_NQR_line_MHz": 0.361}, "Co": {"Vzz_1e21_V_per_m2": -10.7, "asymmetry": 0.84, "Vzz_axis": "at 27° to its shortest bond (to O)", "isotope": "59Co", "quadrupole_coupling_size_MHz": 109, "highest_NQR_line_MHz": 21.5}, "H1": {"Vzz_1e21_V_per_m2": 3.38, "asymmetry": 0.12, "isotope": "2H", "quadrupole_coupling_size_MHz": 0.234, "highest_NQR_line_MHz": 0.182}, "H2": {"Vzz_1e21_V_per_m2": 3.58, "asymmetry": 0.12, "isotope": "2H", "quadrupole_coupling_size_MHz": 0.247, "highest_NQR_line_MHz": 0.193}, "H3": {"Vzz_1e21_V_per_m2": 2.72, "asymmetry": 0.06, "isotope": "2H", "quadrupole_coupling_size_MHz": 0.188, "highest_NQR_line_MHz": 0.143}, "H4": {"Vzz_1e21_V_per_m2": 3.49, "asymmetry": 0.13, "isotope": "2H", "quadrupole_coupling_size_MHz": 0.241, "highest_NQR_line_MHz": 0.189}, "H5": {"Vzz_1e21_V_per_m2": 3.95, "asymmetry": 0.11, "isotope": "2H", "quadrupole_coupling_size_MHz": 0.273, "highest_NQR_line_MHz": 0.212}, "H6": {"Vzz_1e21_V_per_m2": 2.64, "asymmetry": 0.02, "isotope": "2H", "quadrupole_coupling_size_MHz": 0.183, "highest_NQR_line_MHz": 0.138}, "C1": {"Vzz_1e21_V_per_m2": 3.94, "asymmetry": 0.32}, "C2": {"Vzz_1e21_V_per_m2": 4.0, "asymmetry": 0.38}, "C3": {"Vzz_1e21_V_per_m2": -1.05, "asymmetry": 0.81}, "O1": {"Vzz_1e21_V_per_m2": -12.7, "asymmetry": 0.47, "isotope": "17O", "quadrupole_coupling_size_MHz": 7.85, "highest_NQR_line_MHz": 2.27}, "O2": {"Vzz_1e21_V_per_m2": -14.0, "asymmetry": 0.84, "isotope": "17O", "quadrupole_coupling_size_MHz": 8.69, "highest_NQR_line_MHz": 2.36}, "O3": {"Vzz_1e21_V_per_m2": -14.2, "asymmetry": 0.66, "isotope": "17O", "quadrupole_coupling_size_MHz": 8.78, "highest_NQR_line_MHz": 2.46}, "O4": {"Vzz_1e21_V_per_m2": -13.3, "asymmetry": 0.53, "isotope": "17O", "quadrupole_coupling_size_MHz": 8.21, "highest_NQR_line_MHz": 2.35}, "O5": {"Vzz_1e21_V_per_m2": -10.7, "asymmetry": 0.91, "isotope": "17O", "quadrupole_coupling_size_MHz": 6.63, "highest_NQR_line_MHz": 1.78}, "O6": {"Vzz_1e21_V_per_m2": -10.9, "asymmetry": 0.88, "isotope": "17O", "quadrupole_coupling_size_MHz": 6.78, "highest_NQR_line_MHz": 1.83}}}, "structure": {"cell": {"a": 13.431, "b": 7.531, "c": 12.992, "beta": 119.92}, "sites": [["Ca", "4e", 0, 0.1222, 0.25], ["Co", "4c", 0.25, 0.25, 0], ["H", "8f", 0.0385, 0.1926, 0.9721], ["H", "8f", 0.1027, 0.2982, 0.092], ["H", "8f", 0.111, 0.3843, 0.623], ["H", "8f", 0.1489, 0.3282, 0.4507], ["H", "8f", 0.1661, 0.1404, 0.5092], ["H", "8f", 0.251, 0.339, 0.7395], ["C", "8f", 0.1255, 0.1712, 0.7376], ["C", "8f", 0.1572, 0.4953, 0.2902], ["C", "8f", 0.161, 0.3523, 0.717], ["O", "8f", 0.0706, 0.0713, 0.6495], ["O", "8f", 0.1087, 0.2203, 0.4515], ["O", "8f", 0.1039, 0.2714, 0.0192], ["O", "8f", 0.1142, 0.352, 0.2367], ["O", "8f", 0.1509, 0.1192, 0.8412], ["O", "8f", 0.2, 0.4868, 0.9016]], "relaxed_in": "r²SCAN+U+rVV10 (U = 2.3 eV on Co)", "starting_structure": "a measured one from the Crystallography Open Database"}, "ground_state": {"method": "r²SCAN+U+rVV10", "program": "dft", "energy_above_hull_meV_per_atom": 69, "magnetic_order": "antiferromagnetic", "kind_of_order_is_decided_in_this_method": false}, "notes_on_the_results": {"notes": ["By Löwdin's projections, Co's d orbitals hold 7.21 electrons, and dxy + dx²−y² − (dxz + dyz)/2 − dz² is −0.34, with z along the axis of Vzz. These counts move charge from anions to cations, so they compare only between sites with like neighbours, and to about 0.03 electron. A positive imbalance makes Vzz more positive, but uneven p orbitals, which aren't counted, often outweigh it.", "Where the asymmetry is near 1, Vzz's sign and axis say little.", "The remaining notes are on the crystal's structure and ground state.", "The magnetic order is undecided, since the lowest states are too close to rank with confidence.", "The electrons with a U may settle in several states, and this is the lowest that a search found in this cell."]}, "run_times": {"this_property": ["r²SCAN+U+rVV10 single point with electric field gradients (64 atoms, 75 k-points, spin-polarised): 3.1 min on 16 vCPUs (Intel Xeon).", "r²SCAN+U+rVV10 single point (64 atoms, 75 k-points, spin-polarised): 3.4 min on 16 vCPUs (Intel Xeon).", "Together these used 1.7 vCPU-hours."]}}